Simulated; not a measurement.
{"formula": "LaF3", "space_group": "P6_3cm", "property": "infrared spectrum", "method": {"name": "r²SCAN, from the harmonic vibrations at Γ and the Born charges", "program": "dft", "known_error": "In our tests of r²SCAN on 200 measured infrared and Raman lines of 41 crystals, half of the frequencies were within 1.6% and nine in ten within 7%, soft ones worst, but no intensity was compared with a measurement."}, "notes": ["By symmetry, the optical modes are 12E2, seen in Raman spectra alone; 7A1 + 11E1, seen in both Raman and infrared spectra; and 4A2 + 4B1 + 8B2, seen in neither.", "Only a few kinds of bond are examined in naming a mode's motion, so it may also stretch others.", "The lines are at their harmonic, transverse frequencies, and a negative one is imaginary. Stability away from Γ wasn't calculated. Intensities are areas, averaged over directions and for a mole of the formula as it's written. A relative one has the largest as 100, and is null where symmetry forbids the line. Brackets give the direction of the field that is absorbed. Only the main shares of the kinetic energy are given.", "The remaining notes are on the crystal's structure and ground state.", "The gap of a halide in r²SCAN is typically 25 to 35% too narrow, by our tests."], "caution": "Some of these results are doubtful; see the notes after them.", "structure": {"cell": {"a": 7.179, "c": 7.348}, "sites": [["La", "6c", 0.3267, 0, 0], ["F", "2a", 0, 0, 0.0716], ["F", "4b", "1/3", "2/3", 0.4537], ["F", "6c", 0.2802, 0, 0.3312], ["F", "6c", 0.3755, 0, 0.6686]], "relaxed_in": "r²SCAN", "starting_structure": "a calculated one from the Materials Project"}, "values": {"infrared_active_lines": 18, "strongest_line_cm-1": 226, "its_intensity_km_per_mol": 300, "total_intensity_km_per_mol": 1316, "highest_polar_longitudinal_frequency_cm-1": 453, "lines": [{"frequency_cm-1": -23, "symmetry": "B1", "relative_intensity": null, "raman_active": false, "kinetic_energy": "F 77%, La 23%"}, {"frequency_cm-1": 43, "symmetry": "A2", "relative_intensity": null, "raman_active": false, "kinetic_energy": "F 85%"}, {"frequency_cm-1": 64, "symmetry": "B2", "relative_intensity": null, "raman_active": false, "kinetic_energy": "F 82%, La 18%"}, {"frequency_cm-1": 74, "symmetry": "E2", "relative_intensity": null, "raman_active": true, "kinetic_energy": "La 91%"}, {"frequency_cm-1": 98, "symmetry": "E1 (⊥ c)", "relative_intensity": 23, "raman_active": true, "kinetic_energy": "La 66%, F 34%"}, {"frequency_cm-1": 102, "symmetry": "E2", "relative_intensity": null, "raman_active": true, "kinetic_energy": "La 73%, F 27%"}, {"frequency_cm-1": 128, "symmetry": "E2", "relative_intensity": null, "raman_active": true, "kinetic_energy": "La 54%, F 46%"}, {"frequency_cm-1": 130, "symmetry": "A1 (∥ c)", "relative_intensity": 1, "raman_active": true, "kinetic_energy": "F 76%, La 24%"}, {"frequency_cm-1": 133, "symmetry": "E1 (⊥ c)", "relative_intensity": 9, "raman_active": true, "kinetic_energy": "La 61%, F 39%"}, {"frequency_cm-1": 147, "symmetry": "B2", "relative_intensity": null, "raman_active": false, "kinetic_energy": "F 72%, La 28%"}, {"frequency_cm-1": 160, "symmetry": "E1 (⊥ c)", "relative_intensity": 69, "raman_active": true, "kinetic_energy": "La 53%, F 47%"}, {"frequency_cm-1": 162, "symmetry": "A1 (∥ c)", "relative_intensity": 48, "raman_active": true, "kinetic_energy": "F 62%, La 38%"}, {"frequency_cm-1": 162, "symmetry": "E1 (⊥ c)", "relative_intensity": 33, "raman_active": true, "kinetic_energy": "F 80%, La 20%"}, {"frequency_cm-1": 167, "symmetry": "A2", "relative_intensity": null, "raman_active": false, "kinetic_energy": "La 83%, F 17%"}, {"frequency_cm-1": 172, "symmetry": "E2", "relative_intensity": null, "raman_active": true, "kinetic_energy": "F 65%, La 35%"}, {"frequency_cm-1": 176, "symmetry": "B2", "relative_intensity": null, "raman_active": false, "kinetic_energy": "La 81%, F 19%"}, {"frequency_cm-1": 186, "symmetry": "B1", "relative_intensity": null, "raman_active": false, "kinetic_energy": "La 59%, F 41%"}, {"frequency_cm-1": 190, "symmetry": "E2", "relative_intensity": null, "raman_active": true, "kinetic_energy": "F 88%", "motion": "stretches La–F"}, {"frequency_cm-1": 193, "symmetry": "A1 (∥ c)", "relative_intensity": 45, "raman_active": true, "kinetic_energy": "F 63%, La 37%", "motion": "stretches La–F"}, {"frequency_cm-1": 200, "symmetry": "A2", "relative_intensity": null, "raman_active": false, "kinetic_energy": "F 99%"}, {"frequency_cm-1": 204, "symmetry": "B2", "relative_intensity": null, "raman_active": false, "kinetic_energy": "F 73%, La 27%"}, {"frequency_cm-1": 213, "symmetry": "E2", "relative_intensity": null, "raman_active": true, "kinetic_energy": "F 86%"}, {"frequency_cm-1": 213, "symmetry": "B1", "relative_intensity": null, "raman_active": false, "kinetic_energy": "F 87%"}, {"frequency_cm-1": 225, "symmetry": "A1 (∥ c)", "relative_intensity": 3, "raman_active": true, "kinetic_energy": "F 92%"}, {"frequency_cm-1": 226, "symmetry": "E1 (⊥ c)", "relative_intensity": 100, "raman_active": true, "kinetic_energy": "F 88%", "motion": "stretches La–F"}, {"frequency_cm-1": 226, "symmetry": "E2", "relative_intensity": null, "raman_active": true, "kinetic_energy": "F 91%", "motion": "stretches La–F"}, {"frequency_cm-1": 257, "symmetry": "E1 (⊥ c)", "relative_intensity": 6, "raman_active": true, "kinetic_energy": "F 93%", "motion": "stretches La–F"}, {"frequency_cm-1": 264, "symmetry": "B2", "relative_intensity": null, "raman_active": false, "kinetic_energy": "F 65%, La 35%"}, {"frequency_cm-1": 265, "symmetry": "A1 (∥ c)", "relative_intensity": 24, "raman_active": true, "kinetic_energy": "F 87%"}, {"frequency_cm-1": 285, "symmetry": "E1 (⊥ c)", "relative_intensity": 0, "raman_active": true, "kinetic_energy": "F 95%"}, {"frequency_cm-1": 288, "symmetry": "E2", "relative_intensity": null, "raman_active": true, "kinetic_energy": "F 92%", "motion": "stretches La–F"}, {"frequency_cm-1": 296, "symmetry": "B2", "relative_intensity": null, "raman_active": false, "kinetic_energy": "F 92%", "motion": "stretches La–F"}, {"frequency_cm-1": 298, "symmetry": "B1", "relative_intensity": null, "raman_active": false, "kinetic_energy": "F 96%"}, {"frequency_cm-1": 303, "symmetry": "E2", "relative_intensity": null, "raman_active": true, "kinetic_energy": "F 98%", "motion": "stretches La–F"}, {"frequency_cm-1": 304, "symmetry": "A1 (∥ c)", "relative_intensity": 29, "raman_active": true, "kinetic_energy": "F 92%"}, {"frequency_cm-1": 305, "symmetry": "E1 (⊥ c)", "relative_intensity": 0, "raman_active": true, "kinetic_energy": "F 98%", "motion": "stretches La–F"}, {"frequency_cm-1": 311, "symmetry": "A2", "relative_intensity": null, "raman_active": false, "kinetic_energy": "F 100%"}, {"frequency_cm-1": 329, "symmetry": "B2", "relative_intensity": null, "raman_active": false, "kinetic_energy": "F 97%"}, {"frequency_cm-1": 339, "symmetry": "E1 (⊥ c)", "relative_intensity": 43, "raman_active": true, "kinetic_energy": "F 98%", "motion": "stretches La–F"}, {"frequency_cm-1": 352, "symmetry": "E2", "relative_intensity": null, "raman_active": true, "kinetic_energy": "F 100%", "motion": "stretches La–F"}, {"frequency_cm-1": 354, "symmetry": "E2", "relative_intensity": null, "raman_active": true, "kinetic_energy": "F 99%", "motion": "stretches La–F"}, {"frequency_cm-1": 356, "symmetry": "E1 (⊥ c)", "relative_intensity": 5, "raman_active": true, "kinetic_energy": "F 100%", "motion": "stretches La–F"}, {"frequency_cm-1": 378, "symmetry": "A1 (∥ c)", "relative_intensity": 0, "raman_active": true, "kinetic_energy": "F 100%", "motion": "stretches La–F"}, {"frequency_cm-1": 425, "symmetry": "E2", "relative_intensity": null, "raman_active": true, "kinetic_energy": "F 100%", "motion": "stretches La–F"}, {"frequency_cm-1": 434, "symmetry": "B2", "relative_intensity": null, "raman_active": false, "kinetic_energy": "F 100%", "motion": "stretches La–F"}, {"frequency_cm-1": 435, "symmetry": "E1 (⊥ c)", "relative_intensity": 0, "raman_active": true, "kinetic_energy": "F 100%", "motion": "stretches La–F"}]}, "ground_state": {"method": "r²SCAN", "program": "dft", "energy_above_hull_meV_per_atom": 0, "magnetic_order": "none"}, "notes_on_the_results": {"notes": ["The Born charges, as means over directions and each element's atoms, are 4.15 for La and −1.38 for F. A line's dipole needn't follow from the mean Born charges, since their principal values run from −1.84 to −0.71 for F.", "The lowest vibration at Γ, at 23i cm⁻¹, is too near zero to tell whether the crystal would distort."]}, "run_times": {"this_property": ["r²SCAN DFPT Γ-point phonons, permittivity and Born charges with their ground state (24 atoms, 48 k-points, further k-points of its own for the field's response): 70 s on 16 vCPUs (AMD EPYC)."]}}